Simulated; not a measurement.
{"formula": "YAl3O6", "space_group": "C2/c", "property": "relaxed structure and formation energy", "method": {"name": "r²SCAN", "program": "dft", "known_error": "On oxides and halides in our tests, it missed measured formation enthalpies by 0.07 eV per atom and volumes by 1% on average. Its competing phases and elements may have used any of our builds. Put on one zero, their energies agreed within 0.13 meV per atom in nine of ten, but about one magnetic run in fifty ended in another state."}, "notes": ["The hull is built from a list of measured and predicted phases of these elements, in the same method. Most of those were relaxed by a learned potential and then loosely by DFT, which in a few left the potential's cell as it was.", "In our tests the cohesive energies of 22 transition metals missed by 0.4 eV per atom on average, and a compound carries its elements' errors in proportion.", "A label such as Al1 counts that element's sites, in the structure's order.", "The formation energy is relative to hcp Y (ferromagnetic in r²SCAN, unlike the real metal; the moments lower that metal by about 40 meV per Y atom), fcc Al and O₂ molecules.", "The gap in r²SCAN is typically 20 to 30% too narrow, by our tests."], "caution": "Some of these results are doubtful; see the notes after them.", "values": {"formation_energy_eV_per_atom": -3.446, "energy_above_hull_meV_per_atom": 42, "cohesive_energy_eV_per_atom": 6.64, "band_gap_eV": 5.25, "gap_is_direct": false, "least_direct_gap_eV": 5.53, "density_g_per_cm3": 4.14, "volume_Å3_per_atom": 10.66, "magnetic_order": "none", "dimensions_of_bonding": 3, "is_polar": false, "nearest_neighbours_Å": {"Al–O": 1.74, "Y–O": 2.32}, "neighbours": {"Y": "8 O at 2.32 to 2.54 Å", "Al1": "6 O (2 at 1.88, 2 at 1.95 and 2 at 2.01 Å) [AlO₆ octahedron, angles 81 to 100°]", "Al2": "4 O (2 at 1.74 and 2 at 1.76 Å) [AlO₄ tetrahedron, angles 100 to 123°]", "O1": "3 Al (1 at 1.76, 1 at 1.95 and 1 at 2.01 Å) and 1 Y at 2.37 Å", "O2": "2 Al at 1.74 and 1.88 Å (137° apart) and 1 Y at 2.32 Å", "O3": "2 Al at 1.74 and 1.76 Å (127° apart) and 2 Y at 2.36 and 2.54 Å"}, "shortest_distances_of_other_pairs_Å": {"Al–Al": 3.02, "Y–Al": 3.14}, "lowest_mixture_of_other_formulas": [{"formula": "Y3Al5O12", "space_group": "Ia-3d", "share_of_atoms": 0.667, "formation_energy_eV_per_atom": -3.578, "structure_is_from": "the Materials Project"}, {"formula": "Al2O3", "space_group": "R-3c", "share_of_atoms": 0.333, "formation_energy_eV_per_atom": -3.308, "structure_is_from": "the Materials Project"}], "energy_above_that_mixture_meV_per_atom": 42}, "structure": {"cell": {"a": 9.83, "b": 8.524, "c": 5.253, "beta": 104.29}, "sites": [["Y", "4e", 0, 0.1819, 0.25], ["Al", "4e", 0, 0.5869, 0.25], ["Al", "8f", 0.2141, 0.1011, 0.7844], ["O", "8f", 0.1015, 0.4113, 0.1199], ["O", "8f", 0.1255, 0.2711, 0.6566], ["O", "8f", 0.1399, -0.0329, 0.5326]], "relaxed_in": "r²SCAN", "before_relaxation": {"source": "a calculated one from the Alexandria database", "space_group": "C2/c", "cell": {"a": 11.112, "b": 9.341, "c": 5.848, "beta": 118.55}, "sites": [["Y", "4e", 0, 0.2282, 0.25], ["Al", "4e", 0, 0.6699, 0.25], ["Al", "8f", 0.2195, 0.0786, 0.7515], ["O", "8f", 0.102, 0.3861, 0.0838], ["O", "8f", 0.1174, 0.2327, 0.6907], ["O", "8f", 0.1681, 0.0492, 0.4124]]}}, "notes_on_the_results": {"notes": ["DFT reaches this structure both by itself and after a learned potential has taken the relaxation's first steps. No distortion of lower symmetry was looked for, except any that an order of spins or orbitals brings, so the crystal may be unstable against one.", "The crystal's relaxation moved far from the starting structure.", "Through its 8 O, Y shares edges with 2 Y and 7 Al, and corners with 4 Al. Through its 6 O, Al1 shares edges with 3 Y and 2 Al, and corners with 6 Al (Al–O–Al 121 to 137°). Through its 4 O, Al2 shares edges with 2 Y, and corners with 2 Y and 5 Al (Al–O–Al 121 to 137°).", "No moments survive from a start with parallel spins.", "The band gap is indirect, from the zone-boundary point k = (1, 0, 0) to Γ. The least direct gap lies at Γ. Here k is in the reciprocal axes of the conventional cell."]}, "run_times": {"relaxation_and_ground_state": ["The learned potential PET-MAD, first guess at the structure, which DFT may not use (20 atoms): 12 s on 4 vCPUs (Intel Xeon).", "r²SCAN single point, 2 runs (20 atoms, spin-polarised): 8 s (32 k-points) and 9 s (48 k-points) on 4 vCPUs (AMD EPYC).", "r²SCAN single point (20 atoms, 180 k-points): 8 s on 16 vCPUs (AMD EPYC).", "r²SCAN relaxation, 3 runs (20 atoms): from 4 s (30 k-points, 2 steps) to 10 s (24 k-points, 13 steps) on 16 vCPUs (AMD EPYC), summing to 22 s.", "r²SCAN single point with band energies (20 atoms, 48 k-points, bands at 89 k-points): 7 s on 16 vCPUs (AMD EPYC).", "r²SCAN single point with band energies (20 atoms, 48 k-points, bands at 10 k-points): 9 s on 4 vCPUs (AMD EPYC).", "Together these used 12 vCPU-minutes."]}}